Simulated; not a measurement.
{"formula": "BS2", "space_group": "P2_1/c", "property": "infrared spectrum", "method": {"name": "r²SCAN+rVV10, from the harmonic vibrations at Γ and the Born charges, with the response to a field in r²SCAN", "program": "dft", "known_error": "In our tests of r²SCAN on 200 measured infrared and Raman lines of 41 crystals, half of the frequencies were within 1.6% and nine in ten within 7%, soft ones worst, but no intensity was compared with a measurement."}, "notes": ["By symmetry, the optical modes are 18Ag + 18Bg, seen in Raman spectra alone; and 17Au + 16Bu, seen in infrared spectra alone.", "The lines are at their harmonic, transverse frequencies. Stability away from Γ wasn't calculated. Intensities are areas, averaged over directions and for a mole of the formula as it's written. A relative one has the largest as 100, and is null where symmetry forbids the line. Brackets give the direction of the field that is absorbed. Only the main shares of the kinetic energy are given. A line with no motion named may still stretch bonds.", "The remaining notes are on the crystal's structure and ground state.", "The gap in r²SCAN+rVV10 is typically 20 to 30% too narrow, by our tests."], "structure": {"cell": {"a": 6.806, "b": 10.544, "c": 7.683, "beta": 117.68}, "sites": [["B", "4e", 0.02, 0.1344, 0.2516], ["B", "4e", 0.1728, 0.6334, 0.7655], ["S", "4e", 0.0832, 0.1977, 0.759], ["S", "4e", 0.2451, 0.5857, 0.2753], ["S", "4e", 0.245, 0.0329, 0.2728], ["S", "4e", 0.3886, 0.7393, 0.7845]], "relaxed_in": "r²SCAN+rVV10", "starting_structure": "a calculated one from the Materials Cloud three-dimensional crystals database, as copied in the data set Massive Atomic Diversity"}, "values": {"infrared_active_lines": 33, "strongest_line_cm-1": 840, "its_intensity_km_per_mol": 661, "total_intensity_km_per_mol": 873, "highest_polar_longitudinal_frequency_cm-1": 1017, "lines": [{"frequency_cm-1": 46, "symmetry": "Ag", "relative_intensity": null, "raman_active": true, "kinetic_energy": "S 89%"}, {"frequency_cm-1": 49, "symmetry": "Bg", "relative_intensity": null, "raman_active": true, "kinetic_energy": "S 86%"}, {"frequency_cm-1": 53, "symmetry": "Ag", "relative_intensity": null, "raman_active": true, "kinetic_energy": "S 90%"}, {"frequency_cm-1": 57, "symmetry": "Au (∥ b)", "relative_intensity": 0, "raman_active": false, "kinetic_energy": "S 92%"}, {"frequency_cm-1": 73, "symmetry": "Bu (⊥ b)", "relative_intensity": 0, "raman_active": false, "kinetic_energy": "S 99%"}, {"frequency_cm-1": 74, "symmetry": "Bg", "relative_intensity": null, "raman_active": true, "kinetic_energy": "S 99%"}, {"frequency_cm-1": 77, "symmetry": "Au (∥ b)", "relative_intensity": 0, "raman_active": false, "kinetic_energy": "S 100%"}, {"frequency_cm-1": 85, "symmetry": "Ag", "relative_intensity": null, "raman_active": true, "kinetic_energy": "S 93%"}, {"frequency_cm-1": 98, "symmetry": "Ag", "relative_intensity": null, "raman_active": true, "kinetic_energy": "S 95%"}, {"frequency_cm-1": 100, "symmetry": "Bg", "relative_intensity": null, "raman_active": true, "kinetic_energy": "S 88%"}, {"frequency_cm-1": 106, "symmetry": "Bu (⊥ b)", "relative_intensity": 0, "raman_active": false, "kinetic_energy": "S 100%"}, {"frequency_cm-1": 107, "symmetry": "Au (∥ b)", "relative_intensity": 0, "raman_active": false, "kinetic_energy": "S 88%"}, {"frequency_cm-1": 109, "symmetry": "Ag", "relative_intensity": null, "raman_active": true, "kinetic_energy": "S 88%"}, {"frequency_cm-1": 111, "symmetry": "Au (∥ b)", "relative_intensity": 0, "raman_active": false, "kinetic_energy": "S 90%"}, {"frequency_cm-1": 118, "symmetry": "Bg", "relative_intensity": null, "raman_active": true, "kinetic_energy": "S 98%"}, {"frequency_cm-1": 136, "symmetry": "Ag", "relative_intensity": null, "raman_active": true, "kinetic_energy": "S 99%"}, {"frequency_cm-1": 136, "symmetry": "Bu (⊥ b)", "relative_intensity": 0, "raman_active": false, "kinetic_energy": "S 98%"}, {"frequency_cm-1": 142, "symmetry": "Au (∥ b)", "relative_intensity": 0, "raman_active": false, "kinetic_energy": "S 99%"}, {"frequency_cm-1": 143, "symmetry": "Bg", "relative_intensity": null, "raman_active": true, "kinetic_energy": "S 97%"}, {"frequency_cm-1": 164, "symmetry": "Ag", "relative_intensity": null, "raman_active": true, "kinetic_energy": "S 86%"}, {"frequency_cm-1": 167, "symmetry": "Au (∥ b)", "relative_intensity": 0, "raman_active": false, "kinetic_energy": "S 86%"}, {"frequency_cm-1": 171, "symmetry": "Bu (⊥ b)", "relative_intensity": 0, "raman_active": false, "kinetic_energy": "S 91%"}, {"frequency_cm-1": 173, "symmetry": "Bg", "relative_intensity": null, "raman_active": true, "kinetic_energy": "S 91%"}, {"frequency_cm-1": 206, "symmetry": "Bg", "relative_intensity": null, "raman_active": true, "kinetic_energy": "S 85%"}, {"frequency_cm-1": 207, "symmetry": "Bu (⊥ b)", "relative_intensity": 0, "raman_active": false, "kinetic_energy": "S 86%"}, {"frequency_cm-1": 315, "symmetry": "Bu (⊥ b)", "relative_intensity": 0, "raman_active": false, "kinetic_energy": "S 91%"}, {"frequency_cm-1": 318, "symmetry": "Bg", "relative_intensity": null, "raman_active": true, "kinetic_energy": "S 90%"}, {"frequency_cm-1": 330, "symmetry": "Bg", "relative_intensity": null, "raman_active": true, "kinetic_energy": "S 89%"}, {"frequency_cm-1": 331, "symmetry": "Au (∥ b)", "relative_intensity": 0, "raman_active": false, "kinetic_energy": "S 91%"}, {"frequency_cm-1": 332, "symmetry": "Bu (⊥ b)", "relative_intensity": 0, "raman_active": false, "kinetic_energy": "S 90%"}, {"frequency_cm-1": 332, "symmetry": "Ag", "relative_intensity": null, "raman_active": true, "kinetic_energy": "S 91%"}, {"frequency_cm-1": 344, "symmetry": "Au (∥ b)", "relative_intensity": 0, "raman_active": false, "kinetic_energy": "S 92%"}, {"frequency_cm-1": 346, "symmetry": "Ag", "relative_intensity": null, "raman_active": true, "kinetic_energy": "S 92%"}, {"frequency_cm-1": 365, "symmetry": "Au (∥ b)", "relative_intensity": 0, "raman_active": false, "kinetic_energy": "B 90%"}, {"frequency_cm-1": 369, "symmetry": "Ag", "relative_intensity": null, "raman_active": true, "kinetic_energy": "B 91%"}, {"frequency_cm-1": 378, "symmetry": "Bg", "relative_intensity": null, "raman_active": true, "kinetic_energy": "B 92%"}, {"frequency_cm-1": 380, "symmetry": "Bu (⊥ b)", "relative_intensity": 0, "raman_active": false, "kinetic_energy": "B 88%"}, {"frequency_cm-1": 395, "symmetry": "Bg", "relative_intensity": null, "raman_active": true, "kinetic_energy": "B 90%"}, {"frequency_cm-1": 396, "symmetry": "Bu (⊥ b)", "relative_intensity": 0, "raman_active": false, "kinetic_energy": "B 94%"}, {"frequency_cm-1": 398, "symmetry": "Ag", "relative_intensity": null, "raman_active": true, "kinetic_energy": "B 90%"}, {"frequency_cm-1": 400, "symmetry": "Au (∥ b)", "relative_intensity": 0, "raman_active": false, "kinetic_energy": "B 90%"}, {"frequency_cm-1": 442, "symmetry": "Au (∥ b)", "relative_intensity": 0, "raman_active": false, "kinetic_energy": "S 100%"}, {"frequency_cm-1": 443, "symmetry": "Ag", "relative_intensity": null, "raman_active": true, "kinetic_energy": "S 100%"}, {"frequency_cm-1": 454, "symmetry": "Bg", "relative_intensity": null, "raman_active": true, "kinetic_energy": "S 100%"}, {"frequency_cm-1": 455, "symmetry": "Bu (⊥ b)", "relative_intensity": 0, "raman_active": false, "kinetic_energy": "S 100%"}, {"frequency_cm-1": 457, "symmetry": "Bg", "relative_intensity": null, "raman_active": true, "kinetic_energy": "S 99%"}, {"frequency_cm-1": 457, "symmetry": "Bu (⊥ b)", "relative_intensity": 0, "raman_active": false, "kinetic_energy": "S 99%"}, {"frequency_cm-1": 491, "symmetry": "Au (∥ b)", "relative_intensity": 0, "raman_active": false, "kinetic_energy": "S 100%"}, {"frequency_cm-1": 492, "symmetry": "Ag", "relative_intensity": null, "raman_active": true, "kinetic_energy": "S 100%"}, {"frequency_cm-1": 511, "symmetry": "Au (∥ b)", "relative_intensity": 0, "raman_active": false, "kinetic_energy": "S 100%"}, {"frequency_cm-1": 511, "symmetry": "Ag", "relative_intensity": null, "raman_active": true, "kinetic_energy": "S 100%"}, {"frequency_cm-1": 518, "symmetry": "Bg", "relative_intensity": null, "raman_active": true, "kinetic_energy": "S 100%"}, {"frequency_cm-1": 518, "symmetry": "Bu (⊥ b)", "relative_intensity": 0, "raman_active": false, "kinetic_energy": "S 100%"}, {"frequency_cm-1": 840, "symmetry": "Au (∥ b)", "relative_intensity": 100, "raman_active": false, "kinetic_energy": "B 81%, S 19%", "motion": "stretches B–S"}, {"frequency_cm-1": 842, "symmetry": "Ag", "relative_intensity": null, "raman_active": true, "kinetic_energy": "B 81%, S 19%", "motion": "stretches B–S"}, {"frequency_cm-1": 847, "symmetry": "Bg", "relative_intensity": null, "raman_active": true, "kinetic_energy": "B 82%, S 18%", "motion": "stretches B–S"}, {"frequency_cm-1": 852, "symmetry": "Bu (⊥ b)", "relative_intensity": 3, "raman_active": false, "kinetic_energy": "B 82%, S 18%", "motion": "stretches B–S"}, {"frequency_cm-1": 883, "symmetry": "Au (∥ b)", "relative_intensity": 3, "raman_active": false, "kinetic_energy": "B 87%", "motion": "stretches B–S"}, {"frequency_cm-1": 888, "symmetry": "Ag", "relative_intensity": null, "raman_active": true, "kinetic_energy": "B 87%", "motion": "stretches B–S"}, {"frequency_cm-1": 901, "symmetry": "Bu (⊥ b)", "relative_intensity": 2, "raman_active": false, "kinetic_energy": "B 89%", "motion": "stretches B–S"}, {"frequency_cm-1": 908, "symmetry": "Bg", "relative_intensity": null, "raman_active": true, "kinetic_energy": "B 89%", "motion": "stretches B–S"}, {"frequency_cm-1": 927, "symmetry": "Bg", "relative_intensity": null, "raman_active": true, "kinetic_energy": "B 84%, S 16%", "motion": "stretches B–S"}, {"frequency_cm-1": 945, "symmetry": "Bu (⊥ b)", "relative_intensity": 6, "raman_active": false, "kinetic_energy": "B 84%, S 16%", "motion": "stretches B–S"}, {"frequency_cm-1": 954, "symmetry": "Ag", "relative_intensity": null, "raman_active": true, "kinetic_energy": "B 85%, S 15%", "motion": "stretches B–S"}, {"frequency_cm-1": 955, "symmetry": "Au (∥ b)", "relative_intensity": 2, "raman_active": false, "kinetic_energy": "B 85%, S 15%", "motion": "stretches B–S"}, {"frequency_cm-1": 963, "symmetry": "Au (∥ b)", "relative_intensity": 1, "raman_active": false, "kinetic_energy": "B 89%", "motion": "stretches B–S"}, {"frequency_cm-1": 966, "symmetry": "Ag", "relative_intensity": null, "raman_active": true, "kinetic_energy": "B 89%", "motion": "stretches B–S"}, {"frequency_cm-1": 1006, "symmetry": "Bg", "relative_intensity": null, "raman_active": true, "kinetic_energy": "B 85%", "motion": "stretches B–S"}, {"frequency_cm-1": 1009, "symmetry": "Bu (⊥ b)", "relative_intensity": 12, "raman_active": false, "kinetic_energy": "B 85%", "motion": "stretches B–S"}]}, "ground_state": {"method": "r²SCAN+rVV10", "program": "dft", "energy_above_hull_meV_per_atom": 0, "magnetic_order": "none"}, "notes_on_the_results": {"notes": ["The Born charges, as means over directions and each element's atoms, are 1.19 for B and −0.59 for S."]}, "run_times": {"this_property": ["r²SCAN+rVV10 finite-difference Γ-point phonons with their ground state (24 atoms, 32 k-points): 2.6 min on 16 vCPUs (AMD EPYC).", "r²SCAN DFPT permittivity and Born charges with their ground state (24 atoms, 32 k-points, 32-point k-mesh for the density and further k-points of its own for the field's response): 18 s on 16 vCPUs (AMD EPYC).", "Together these used 46 vCPU-minutes."]}}